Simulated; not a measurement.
{"formula": "Zr4CN", "space_group": "I4_1md", "property": "Bader charges", "method": {"name": "r²SCAN, with Bader's analysis of the density", "program": "our DFT code", "known_error": "In our tests on over 100 crystals, our DFT code's and VASP's mean charges of an element differed by 0.01 e in the median, and by about 0.3 e at most, in perchlorates, where our DFT code's match a calculation with all the electrons."}, "notes": ["Sites are numbered by element in the order of the structure's list, and are given only where an element's atoms differ by 0.05 e or more.", "A Bader charge is not an oxidation state: in a salt it's usually smaller, and in an alloy it also counts how the atoms share the space.", "Our own script averages the atoms' charges, and gives any maximum of the density on a bond between two like atoms of a non-metal or metalloid to those atoms.", "Electrons between the atoms, as in an electride, count as an atom's unless the density has a maximum there."], "structure": {"cell": {"a": 7.719, "c": 6.709}, "sites": [["Zr", "8b", 0, 0.2016, 0], ["Zr", "8b", 0, 0.2035, 0.4925], ["C", "4a", 0, 0, 0.7421], ["N", "4a", 0, 0, 0.2507]], "relaxed_in": "r²SCAN", "starting_structure": "a calculated one from the Alexandria database"}, "values": {"mean_charges_e": {"Zr": 1.11, "C": -2.41, "N": -2.01}, "charges_of_unlike_sites_e": {"Zr1": 1.15, "Zr2": 1.06}, "mean_basin_volumes_Å3": {"Zr": 17.8, "C": 16.0, "N": 12.8}}, "ground_state": {"method": "r²SCAN", "program": "our DFT code", "energy_above_hull_meV_per_atom": 33, "magnetic_order": "none"}, "run_times": {"this_property": ["Our DFT code, r²SCAN single point with Bader charges (12 atoms, 8×8×8 k-mesh): 38 s on 4 vCPUs (AMD EPYC)."]}}